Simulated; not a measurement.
{"formula": "Zr2IrZn", "space_group": "Amm2", "property": "Mössbauer parameters", "of": {"nucleus": "193Ir"}, "method": {"name": "r²SCAN", "program": "dft", "known_error": "These runs use's own PAW data, which differ from the ground state's."}, "notes": ["Spin–orbit coupling is left out, which can move the gradients at and beside Ir. In our tests it moved some heavy elements' by next to nothing, and Bi's in Bi₂Se₃ by over half."], "caution": "The crystal's structure or ground state is in some doubt; see the notes after the results.", "values": {"sites": {"Ir": {"isomer_shift_mm_per_s": 2.08, "quadrupole_splitting_mm_per_s": 3.86, "Vzz_1e21_V_per_m2": 24.1, "asymmetry": 0.48, "Vzz_axis": "along b"}}}, "structure": {"cell": {"a": 4.192, "b": 3.442, "c": 10.333}, "sites": [["Zr", "2a", 0, 0, 0], ["Zr", "2b", 0.5, 0, 0.288], ["Ir", "2a", 0, 0, 0.7338], ["Zn", "2b", 0.5, 0, 0.5666]], "relaxed_in": "r²SCAN", "starting_structure": "a calculated one from the Alexandria database"}, "ground_state": {"method": "r²SCAN", "program": "dft", "energy_above_hull_meV_per_atom": 63, "magnetic_order": "none"}, "notes_on_the_results": {"notes": ["The parameters are for atoms at rest. Velocities are for the γ ray of 73 keV. The splitting has the sign of eQVzz, for the ground level's tabulated quadrupole moment Q of +751 mb (Stone, IAEA, INDC(NDS)-0833, 2021).", "By Löwdin's projections in the DFT code, Ir's d orbitals hold 8.05 electrons, and dxy + dx²−y² − (dxz + dyz)/2 − dz² is −0.07, with z along the axis of Vzz. These counts move charge from anions to cations, so they compare only between sites with like neighbours, and to about 0.03 electron. A positive imbalance makes Vzz more positive, but uneven p orbitals, which aren't counted, often outweigh it.", "The isomer shift is against Ir metal, from the density at the nucleus by a straight line that is fitted to the measured shifts of 7 sites. So few sites make the known error itself unsure, and five of them are complex ions, which we calculated in salts of our own choice.", "The remaining notes are on the crystal's structure and ground state.", "The crystal lies 63 meV per atom above another structure of this formula, one from Alexandria in space group P2_1/m."]}, "run_times": {"this_property": ["r²SCAN single point with electric field gradients (4 atoms, 13,068 k-points): 69 s on 16 vCPUs (Intel Xeon).", "r²SCAN single point with electric field gradients on a coarser k-mesh as a check (4 atoms, 5,400 k-points): 48 s on 4 vCPUs (Intel Xeon).", "r²SCAN single point (4 atoms, 3,000 k-points): 1.7 min on 4 vCPUs (Intel Xeon).", "Together these used 28 vCPU-minutes."]}}